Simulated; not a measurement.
{"material": "amorphous SiO₂/largely crystalline HfO₂ with an oxide layer of 50% B and 50% Ce", "family": "dipole layers between amorphous silica and largely crystalline hafnia", "design": {"dopant": "B", "codopant": "Ce", "share": 50}, "added_cations_1e14_per_cm2": {"B": 3.63, "Ce": 3.63}, "method": "Learned potentials made this structure. NEP89 quenched the two films, and PET-MAD relaxed them, and then, with every mass set to 25 u, melted the middle of the stack at 5000 K, held it at 3200 K for 4.5 ps, cooled it to 1400 K in 9 ps and then to 100 K, and relaxed it. r²SCAN at 500 eV (PAW, Γ point, dipole correction) then relaxed it for up to 12 steps, towards 0.12 eV/Å. Atoms tagged 0 stayed where the potentials put them, and those tagged 2 moved as one body. The undoped stacks' and crystalline oxides' values were calculated beforehand in the DFT code, with the same PAW files. A threshold shift is the vacuum step of a blank, which is the same stack with a layer of HfO₂, less this stack's.", "check_against_measurements": "This method missed its check: for six elements, differences between mean shifts were 0.32 V off, where 0.25 was allowed and predicting no change gives 0.44. That supports a large change's direction, and not its size. The other quantities are unchecked. No measured shift was compared for B. No measured shift was compared for Ce.", "limits": "There is no silicon channel, gate metal or fixed charge, and the layer was put at the interface by hand. The potentials have no explicit long-range electrostatics. PET-MAD's energies favour large dipoles more than r²SCAN's do, so it probably exaggerates differences between layers. The slab's free faces can set its gap. The melt's height is fixed by an assumed volume for each oxide, which the added thickness mostly repeats.", "note": "This is one small glass. Its step scatters from glass to glass by 0.6 to 1.2 V, depending on the layer, so only the mean of many is a prediction. A state's shares are as the DFT code divides it among the atoms, and another division would give other shares.", "zero_of_the_shifts": "The blank only adds HfO₂ to HfO₂, which should shift nothing, yet its vacuum step lies 0.26 ± 0.05 V from that of the stack with no layer, for an unknown cause. So the zero of these shifts is unsure by about that much, and those from the blank were mostly more negative than the measured ones.", "threshold_shift_of_all_cells_V": {"mean": -0.518, "standard_error": 0.064, "cells": 124, "mean_from_the_stack_with_no_layer": -0.257}, "r2SCAN": {"vacuum_step_hafnia_less_silica_eV": -1.399, "slab_gap_eV": 1.898, "highest_filled_state_shares": {"O": 0.94, "Si": 0.01, "Hf": 0.03, "Ce": 0.02, "B": 0.0}, "lowest_empty_state_shares": {"O": 0.04, "Si": 0.0, "Hf": 0.0, "Ce": 0.96, "B": 0.0}, "threshold_shift_V": 0.515, "largest_force_left_eV_per_angstrom": 0.104, "dopants": {"B": {"effective_coordination_number": 3.22, "oxygen_bond_angstrom": 1.388, "share_of_its_oxygens_on_Si": 0.25, "share_of_its_oxygens_on_Hf": 0.58}, "Ce": {"effective_coordination_number": 4.22, "oxygen_bond_angstrom": 2.179, "share_of_its_oxygens_on_Si": 0.32, "share_of_its_oxygens_on_Hf": 0.63}}, "Si_O_Si_bridges": 41, "oxygens_on_one_Si": 14, "O_O_bonds": 0}, "structure_from_the_learned_potentials": {"cell_angstrom": [10.5, 10.5, 29.0], "elements": "O Si O O O O Si O O O Si O O Si O O Si Si Si O O Si O O O Si Si O Si O O O Si O O Si Si O O Si O Si O Si O O O O Si Si O O Si O O Si O O Si O O O O O O O Si O O O Si O O O Hf O O O O O Hf O O Hf O O Hf O O O Hf O O O Hf O O O Hf O Hf O O O O O O O O O O O Hf O O Hf Hf Hf O O Hf O O Hf Hf Hf Hf Hf Hf Hf O O O Hf Hf Hf O O O O O O Hf O Ce O O O B O O B O Ce Ce O O Ce B B O O O O O O", "tags": "0100100010110011011101001011001101001001100010000001001000010111011011111122122211121122122121122121112221121222221121222221212221111111211112121111111111111111111111", "positions_angstrom": [[7.891, 5.193, 6.294], [9.339, 1.872, 10.45], [6.822, 0.282, 8.024], [1.609, 0.13, 7.975], [10.078, 6.59, 16.063], [0.536, 1.276, 5.853], [8.693, 3.921, 6.959], [8.406, 7.182, 7.996], [5.987, 0.256, 12.845], [0.491, 7.145, 7.888], [8.878, 4.636, 10.067], [7.85, 1.826, 9.835], [2.058, 3.404, 5.345], [9.74, 7.282, 8.934], [9.863, 5.968, 10.001], [7.172, 8.834, 9.573], [4.563, 2.6, 8.233], [3.969, 7.447, 11.604], [3.13, 2.178, 10.995], [7.399, 4.725, 10.711], [5.439, 8.671, 7.728], [9.636, 0.708, 14.956], [3.94, 5.146, 5.206], [1.858, 6.798, 5.615], [2.928, 5.267, 9.757], [4.308, 0.776, 5.904], [6.395, 6.029, 10.751], [4.991, 5.678, 18.413], [6.03, 9.64, 8.878], [7.02, 7.79, 5.822], [8.217, 9.554, 11.884], [4.32, 8.901, 12.205], [7.302, 1.797, 8.29], [9.642, 8.476, 9.996], [4.41, 7.724, 5.46], [0.564, 7.515, 6.292], [8.168, 8.487, 10.733], [9.622, 7.086, 5.664], [4.414, 2.258, 5.156], [4.884, 10.348, 11.731], [9.534, 1.031, 11.815], [1.221, 1.483, 8.777], [6.127, 2.892, 8.331], [3.434, 6.524, 5.942], [5.587, 5.954, 9.312], [3.928, 3.719, 7.279], [5.436, 10.142, 5.547], [4.317, 1.161, 7.496], [8.194, 6.815, 6.415], [3.628, 3.622, 5.69], [8.135, 2.38, 7.006], [2.644, 3.376, 11.926], [0.884, 2.815, 6.274], [3.536, 6.479, 7.552], [10.15, 1.375, 9.144], [1.424, 10.497, 6.353], [8.848, 4.271, 8.519], [2.868, 0.084, 5.616], [5.616, 8.594, 6.111], [9.729, 3.443, 10.8], [0.703, 9.109, 6.034], [7.584, 7.074, 11.189], [4.071, 2.622, 9.755], [5.186, 10.292, 10.108], [10.112, 3.799, 6.185], [1.854, 1.532, 10.233], [3.972, 6.308, 9.093], [1.507, 2.741, 7.79], [3.82, 7.682, 9.977], [9.39, 10.118, 13.755], [6.393, 4.906, 18.795], [2.628, 6.822, 12.213], [5.206, 8.501, 17.801], [6.797, 10.076, 16.357], [10.131, 0.702, 22.315], [8.384, 10.085, 22.028], [1.112, 4.212, 19.639], [6.632, 9.763, 23.84], [8.382, 7.362, 21.836], [8.379, 2.112, 21.828], [7.777, 3.344, 15.88], [8.462, 9.095, 18.157], [4.914, 0.685, 18.188], [4.881, 8.616, 23.417], [6.146, 7.602, 15.758], [0.083, 5.304, 17.979], [1.38, 8.618, 23.421], [1.38, 4.839, 22.03], [1.507, 9.771, 18.315], [4.88, 10.086, 22.025], [8.38, 3.363, 23.414], [8.632, 6.66, 17.874], [8.382, 4.837, 22.028], [9.797, 3.774, 15.798], [10.072, 10.396, 18.328], [3.132, 2.071, 23.784], [3.136, 7.322, 23.793], [8.588, 7.188, 14.117], [6.631, 5.951, 22.319], [0.247, 5.12, 12.99], [9.535, 5.352, 14.489], [0.623, 1.818, 17.905], [4.879, 4.838, 22.029], [6.628, 7.323, 23.788], [6.63, 2.071, 23.782], [3.123, 6.377, 20.204], [8.237, 1.167, 18.192], [4.877, 7.363, 21.833], [7.729, 4.57, 14.421], [4.879, 2.112, 21.828], [10.127, 2.07, 23.787], [1.38, 10.087, 22.028], [3.13, 0.702, 22.313], [1.378, 7.365, 21.838], [6.676, 8.61, 19.88], [1.461, 2.27, 19.706], [8.382, 8.615, 23.419], [8.215, 2.367, 19.765], [3.13, 9.764, 23.841], [1.377, 2.114, 21.831], [4.879, 3.363, 23.414], [10.132, 9.762, 23.844], [10.128, 7.32, 23.796], [1.708, 8.051, 19.714], [10.13, 5.953, 22.322], [4.93, 7.437, 19.65], [1.379, 3.365, 23.416], [6.633, 0.7, 22.312], [3.13, 5.953, 22.321], [6.732, 10.135, 18.436], [10.107, 1.118, 20.137], [3.296, 3.145, 18.936], [9.862, 10.227, 16.254], [8.539, 7.598, 19.671], [3.383, 9.974, 17.553], [1.403, 2.388, 16.156], [6.63, 4.511, 23.842], [6.846, 6.019, 19.99], [10.238, 8.755, 19.8], [10.067, 6.078, 20.186], [2.05, 7.199, 17.972], [10.13, 4.51, 23.844], [4.741, 2.012, 19.704], [3.129, 4.511, 23.844], [2.616, 5.176, 18.064], [6.588, 0.919, 20.181], [3.774, 1.02, 11.909], [3.037, 1.019, 20.244], [10.323, 4.875, 19.359], [2.843, 1.011, 16.407], [0.448, 1.571, 14.649], [5.254, 8.379, 16.368], [3.53, 8.914, 19.626], [1.565, 5.142, 11.427], [5.647, 0.729, 14.942], [8.237, 1.523, 15.039], [9.284, 3.903, 19.475], [8.263, 8.228, 15.738], [9.769, 6.149, 17.313], [9.06, 10.423, 12.472], [4.252, 9.194, 15.834], [2.321, 4.118, 16.303], [5.204, 6.35, 11.811], [7.224, 4.419, 17.52], [6.285, 3.462, 19.629], [5.84, 2.536, 15.647]]}, "structure_after_r2SCAN": {"cell_angstrom": [10.5, 10.5, 29.0], "elements": "O Si O O O O Si O O O Si O O Si O O Si Si Si O O Si O O O Si Si O Si O O O Si O O Si Si O O Si O Si O Si O O O O Si Si O O Si O O Si O O Si O O O O O O O Si O O O Si O O O Hf O O O O O Hf O O Hf O O Hf O O O Hf O O O Hf O O O Hf O Hf O O O O O O O O O O O Hf O O Hf Hf Hf O O Hf O O Hf Hf Hf Hf Hf Hf Hf O O O Hf Hf Hf O O O O O O Hf O Ce O O O B O O B O Ce Ce O O Ce B B O O O O O O", "tags": "0100100010110011011101001011001101001001100010000001001000010111011011111122122211121122122121122121112221121222221121222221212221111111211112121111111111111111111111", "positions_angstrom": [[7.891, 5.193, 6.294], [9.351, 1.908, 10.408], [6.822, 0.282, 8.024], [1.609, 0.13, 7.975], [10.082, 7.215, 15.894], [0.536, 1.276, 5.853], [8.693, 3.921, 6.959], [8.406, 7.182, 7.996], [6.09, 0.476, 12.701], [0.491, 7.145, 7.888], [8.911, 4.653, 10.061], [7.852, 1.85, 9.83], [2.058, 3.404, 5.345], [9.74, 7.282, 8.934], [9.887, 5.98, 9.985], [7.151, 8.896, 9.676], [4.563, 2.6, 8.233], [4.073, 7.506, 11.613], [3.112, 2.208, 10.998], [7.432, 4.731, 10.713], [5.439, 8.671, 7.728], [9.599, 1.32, 14.817], [3.94, 5.146, 5.206], [1.858, 6.798, 5.615], [2.95, 5.325, 9.786], [4.308, 0.776, 5.904], [6.445, 6.045, 10.736], [5.001, 6.476, 18.3], [6.03, 9.64, 8.878], [7.02, 7.79, 5.822], [8.364, 9.512, 11.974], [4.504, 8.951, 12.194], [7.302, 1.797, 8.29], [9.653, 8.501, 9.966], [4.41, 7.724, 5.46], [0.564, 7.515, 6.292], [8.216, 8.514, 10.766], [9.622, 7.086, 5.664], [4.414, 2.258, 5.156], [4.942, 10.431, 11.688], [9.544, 1.074, 11.762], [1.221, 1.483, 8.777], [6.127, 2.892, 8.331], [3.434, 6.524, 5.942], [5.622, 5.972, 9.304], [3.928, 3.719, 7.279], [5.436, 10.142, 5.547], [4.317, 1.161, 7.496], [8.194, 6.815, 6.415], [3.628, 3.622, 5.69], [8.135, 2.38, 7.006], [2.665, 3.423, 11.931], [0.884, 2.815, 6.274], [3.536, 6.479, 7.552], [10.143, 1.388, 9.104], [1.424, 10.497, 6.353], [8.848, 4.271, 8.519], [2.868, 0.084, 5.616], [5.616, 8.594, 6.111], [9.763, 3.462, 10.781], [0.703, 9.109, 6.034], [7.654, 7.076, 11.174], [4.058, 2.633, 9.753], [5.156, 10.356, 10.055], [10.112, 3.799, 6.185], [1.831, 1.563, 10.243], [4.003, 6.338, 9.094], [1.507, 2.741, 7.79], [3.893, 7.718, 9.983], [9.246, 10.516, 13.844], [6.395, 5.715, 18.711], [2.727, 6.915, 12.248], [5.15, 9.301, 17.661], [6.812, 10.781, 16.223], [10.125, 1.569, 22.198], [8.377, 10.953, 21.912], [1.195, 5.086, 19.535], [6.625, 10.631, 23.723], [8.376, 8.23, 21.72], [8.373, 2.98, 21.712], [7.79, 3.874, 15.945], [8.453, 9.959, 18.107], [4.872, 1.47, 18.09], [4.874, 9.484, 23.301], [6.105, 8.347, 15.654], [0.097, 6.081, 17.87], [1.374, 9.485, 23.304], [1.374, 5.707, 21.914], [1.489, 10.552, 18.22], [4.874, 10.954, 21.909], [8.374, 4.231, 23.298], [8.702, 7.528, 17.738], [8.375, 5.705, 21.912], [9.825, 4.323, 15.776], [10.088, 11.219, 18.248], [3.126, 2.938, 23.668], [3.129, 8.19, 23.676], [8.492, 7.69, 14.057], [6.624, 6.818, 22.203], [0.114, 5.495, 12.886], [9.48, 5.902, 14.413], [0.618, 2.624, 17.823], [4.872, 5.706, 21.913], [6.621, 8.19, 23.671], [6.624, 2.939, 23.666], [3.118, 7.211, 20.085], [8.181, 2.097, 17.98], [4.871, 8.231, 21.716], [7.706, 5.078, 14.466], [4.872, 2.98, 21.712], [10.121, 2.937, 23.671], [1.374, 10.955, 21.911], [3.124, 1.569, 22.197], [1.371, 8.233, 21.722], [6.636, 9.439, 19.741], [1.459, 3.134, 19.593], [8.376, 9.483, 23.302], [8.22, 3.223, 19.635], [3.123, 10.631, 23.724], [1.371, 2.982, 21.714], [4.873, 4.231, 23.298], [10.126, 10.63, 23.727], [10.122, 8.188, 23.68], [1.692, 8.843, 19.585], [10.124, 6.821, 22.206], [4.893, 8.268, 19.52], [1.373, 4.233, 23.3], [6.626, 1.568, 22.196], [3.123, 6.821, 22.205], [6.711, 10.965, 18.3], [10.07, 1.959, 20.022], [3.313, 3.971, 18.805], [9.866, 11.018, 16.209], [8.538, 8.454, 19.564], [3.346, 10.782, 17.401], [1.249, 3.131, 15.99], [6.624, 5.379, 23.726], [6.871, 6.849, 19.864], [10.233, 9.592, 19.733], [10.116, 6.936, 20.055], [2.064, 7.993, 17.827], [10.124, 5.378, 23.728], [4.729, 2.826, 19.581], [3.122, 5.379, 23.728], [2.634, 5.958, 17.865], [6.609, 1.754, 20.046], [3.764, 1.038, 11.907], [3.018, 1.87, 20.13], [10.385, 5.71, 19.268], [2.722, 1.764, 16.296], [0.396, 2.168, 14.435], [5.241, 9.183, 16.239], [3.504, 9.734, 19.524], [1.621, 5.251, 11.483], [5.764, 1.37, 14.698], [8.205, 2.156, 14.814], [9.372, 4.716, 19.438], [8.232, 8.863, 15.616], [9.801, 6.917, 17.19], [9.048, 10.544, 12.493], [4.287, 10.026, 15.666], [2.229, 4.823, 16.143], [5.275, 6.378, 11.811], [7.275, 5.164, 17.482], [6.266, 4.296, 19.572], [5.888, 3.091, 15.657]]}, "run_times": ["melt and quench of 2 cells with the learned potential PET-MAD, 64 runs (166 atoms): 3,548 to 6,232 s each on 4 vCPUs (AMD EPYC, Intel Xeon).", "r²SCAN relaxation, 127 runs (166 atoms): 503 to 9,206 s each on 16 vCPUs (AMD EPYC, Intel Xeon).", "HSE06 single point, 4 runs (166 atoms): 653 to 1,732 s each on 16 vCPUs (AMD EPYC, Intel Xeon)."]}